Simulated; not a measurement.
{"step": "SiH2OC(CF3)(CHC(CF3)(O))* → hfac* + SiH2*", "abbreviations": {"hfac": "hexafluoroacetylacetonate, C5HO2F6"}, "face": "Rh(211)", "about": "Part of a network of reactions for the thermal atomic layer deposition of Rh on itself. The slab was cut from the crystal at rev-vdW-DF2's lattice (a = 3.811 Å), and is 8.4 Å thick, with its lowest 50% of atoms held. It has (111) terraces three atoms wide, between (100) steps. In rev-vdW-DF2's tests of this slab with Cl, CO and an adatom, a finer k-mesh than the energies' moved an energy of adsorption by up to 0.02 eV (1.3%), a wider cell (where the site was the same) by 0.006 eV (0.4%), and more held layers by 0.03 eV (1.7%), where the percentages are of those energies' mean size. The clean slab has no moment in rev-vdW-DF2, but r²SCAN+rVV10 has a magnetic state that is 2 meV an atom lower, which isn't used.", "method": "Plane-wave PAW DFT in our DFT code. rev-vdW-DF2 made the structures and vibrations, from starts that learned potentials proposed, and r²SCAN+rVV10, optB88-vdW and RPBE are single points on those structures. optB88-vdW is close kin to rev-vdW-DF2, so their agreement shows little, and RPBE has no dispersion, so it binds large fragments too weakly. A star marks what is adsorbed. Each fragment is alone in its cell on a clean face, where a film that grows is crowded and rough. Energies are electronic, with no zero-point energy unless they say so. The slab is Rh120, with its lowest 60 atoms held, in a cell of 1.78 nm² by 25 Å, with a dipole correction. Its k-mesh is 2×2 shifted for structures and 2×2 shifted for energies, which are extrapolated from a Gaussian smearing of 0.2 eV. Each energy had a search for lower electronic states. rev-vdW-DF2's also tested for a magnet, and the other methods have spin only where it found one. Wavenumbers are with the slab held still, so by the reduced mass the stretch of a bond to one of its atoms is too low, by up to about half where that atom is much the lighter. Reactants and products are each at their lowest found, and apart, from runs that aren't among those timed here. Atoms count as bonded within 1.22 times the sum of their covalent radii plus 0.1 Å, and hollows of different stacking aren't told apart.", "search": "The learned potential PET-MAD began 18 scans and 40 guesses with the bonds half made, and refined the lowest, which it also tried at 24 other places. Another learned potential climbed from 32 copies of the lowest tops. DFT tried 1 of the lowest paths, and a lower one may exist. Moves between sites and conformers are taken to be faster than the step. One calculator jumped between all these structures, which is the likely cause of any warning on its trajectory's energy.", "known_errors": ["Against 15 barriers of small molecules on Ru, Rh, Ir and NiAl, derived from measurements (three are those of functionals that match molecular beams, one of them RPBE), the mean absolute error was 0.41 eV (46% of the mean size) in rev-vdW-DF2, 0.50 (55%) in r²SCAN+rVV10, 0.35 (39%) in optB88-vdW and 0.16 (18%) in RPBE. On average rev-vdW-DF2 put the 7 from the gas 0.56 eV (77%) too low, the 5 splittings on the surface 0.29 eV (31%) too low and the 3 recombinations 0.28 eV (22%) too high. In rev-vdW-DF2, 29 differences between them of over 0.2 eV (0.87 on average) were 58% off, and 86% had the right sign. So rev-vdW-DF2 missed our pass mark (0.2 eV and 25%, with differences under 50% off and 85% right in sign). RPBE met it. Trends between faces are barely tested. No measured case had a halogen, a precursor or a large ligand, or was on Mo or a silicide.", "A random 162 steps were searched again on PET-MAD alone, about three times as hard and from another seed. In rev-vdW-DF2 its top was over 0.1 eV lower (about 14% of a typical barrier) in 24, and that much higher in 11. Only 10 of the lower ones were converged saddles that lead to the products, and those were at most 0.5 eV lower.", "As a test of the program alone, VASP made r²SCAN+rVV10 single points on the same structures for 1099 steps of smaller fragments without spin. Its barriers differed from our DFT code's by a mean 0.004 eV (0.6% of their mean size), and by at most 0.03."], "outcome": "The top is a saddle that was converged on DFT's forces, with a negative curvature along its mode. DFT relaxations from its two sides gave the structures before and after it. Those could stop at 0.05 eV/Å, so either may be a shelf and no true minimum.", "top_above_the_reactants_eV": {"rev-vdW-DF2": 0.11, "r²SCAN+rVV10": 0.16, "optB88-vdW": 0.13, "RPBE": 0.07, "range": "0.09 eV, 77% of their mean size (0.05 eV without RPBE)"}, "reaction_energy_eV": {"rev-vdW-DF2": -0.34, "r²SCAN+rVV10": -0.27, "optB88-vdW": -0.39, "RPBE": -0.55, "range": "0.28 eV, 72% of their mean size (0.12 eV without RPBE)", "signs": "agree"}, "rates": {"about": "By transition-state theory, at kT/h over the highest in free energy of the top and the two sides, with no tunnelling, diffusion or count of equivalent paths. Where two fragments meet, a constant is per site, and is to be multiplied by both coverages. The adsorbate's atoms vibrate harmonically on a rigid slab, with imaginary modes and those under 50 cm⁻¹ raised to that, which understates the entropy of what is loosely bound.", "°C": [200, 300, 400], "forward": {"rev-vdW-DF2_zero_point_change_to_the_top_eV": -0.02, "rev-vdW-DF2_prefactor_over_the_top_at_300_°C_per_s": "3.1e+12", "log10_rate_constant_per_s": {"rev-vdW-DF2": [11.5, 11.7, 11.8], "r²SCAN+rVV10": [11.0, 11.2, 11.4], "optB88-vdW": [11.3, 11.5, 11.7], "RPBE": [11.9, 12.0, 12.1], "range": [0.9, 0.8, 0.7], "range_without_RPBE": [0.5, 0.5, 0.4]}}, "backward": {"rev-vdW-DF2_zero_point_change_to_the_top_eV": -0.03, "rev-vdW-DF2_prefactor_over_the_top_at_300_°C_per_s": "5.1e+11", "log10_rate_constant_per_s": {"rev-vdW-DF2": [7.2, 8.0, 8.5], "r²SCAN+rVV10": [7.4, 8.2, 8.7], "optB88-vdW": [6.5, 7.4, 8.1], "RPBE": [5.4, 6.5, 7.3], "range": [2.0, 1.7, 1.4], "range_without_RPBE": [0.9, 0.8, 0.6]}}}, "in_rev-vdW-DF2": {"apart": {"SiH2OC(CF3)(CHC(CF3)(O))*": "O to 2 Rh; C to 1 Rh (×3); O to 1 Rh; Si to 5 Rh; H to 1 Rh (×2)", "hfac*": "O to 2 Rh (×2); C to 1 Rh (×3)", "SiH2*": "Si to 4 Rh; H to 1 Rh (×2)"}, "along_the_path": {"before": {"eV_against_the_top_on_the_structures_mesh": -0.11, "parting_O6–Si7_Å": 1.81, "bonded": "O to 2 Rh; C to 1 Rh (×3); O to 1 Rh; Si to 5 Rh; H to 1 Rh (×2)"}, "top": {"eV_against_the_top_on_the_structures_mesh": 0.0, "parting_O6–Si7_Å": 2.27, "bonded": "O to 2 Rh; C to 1 Rh (×3); O to 1 Rh; Si to 5 Rh; H to 1 Rh (×2)"}, "after": {"eV_against_the_top_on_the_structures_mesh": -0.64, "parting_O6–Si7_Å": 3.03, "bonded": "O to 2 Rh; C to 1 Rh (×3); O to 1 Rh; Si to 5 Rh; H to 1 Rh; H to 2 Rh"}}, "at_the_top": {"bonds_to_the_slab_Å": {"O1–Rh(s)": [2.13, 2.19], "C2–Rh(s)": [2.09], "C3–Rh(s)": [2.21], "C5–Rh(s)": [2.17], "O6–Rh(s)": [2.08], "Si7–Rh(s)": [2.32, 2.38, 2.44, 2.51, 2.51], "H8–Rh(s)": [1.76], "H9–Rh(s)": [1.74]}, "own_bonds_Å": {"O1–C2": 1.4, "C2–C3": 1.52, "C3–C5": 1.49, "C5–O6": 1.37, "O6–Si7": 2.27, "Si7–H8": 1.7, "Si7–H9": 1.72, "C5–C10": 1.54, "C10–F11": 1.36, "C10–F12": 1.35, "C10–F13": 1.35, "C2–C14": 1.54, "C14–F15": 1.37, "C14–F16": 1.34, "C14–F17": 1.35}, "bader_charge_e": -0.47, "bader_charges_e": {"O1": -0.92, "C2": 0.44, "C3": -0.09, "C5": 0.49, "O6": -1.02, "Si7": 1.58, "C10": 1.74, "F11": -0.64, "F12": -0.61, "F13": -0.63, "C14": 1.73, "F15": -0.64, "F16": -0.64, "F17": -0.61}, "work_function_eV": {"clean": 5.14, "with_it": 5.53}, "d_band_centre_of_the_bonded_atoms_when_clean_eV": -1.76, "largest_move_of_a_slab_atom_Å": 0.24, "wavenumbers_cm-1": "48i 50 62 77 85 94 112 156 162 187 214 218 229 261 303 312 348 373 378 421 432 463 472 491 506 516 536 559 582 619 663 674 702 738 780 839 905 931 977 1011 1042 1068 1089 1112 1128 1163 1187 1307 1406 1424 2970", "structure_Å": "O1 0.00 0.00 1.21; C2 -0.61 -1.26 1.25; C3 -2.11 -1.13 1.05; H4 -2.39 -0.10 1.33; C5 -3.16 -2.06 1.55; O6 -2.95 -3.42 1.61; Si7 -1.82 -4.99 0.42; H8 -0.26 -4.79 1.07; H9 -2.45 -6.21 1.45; C10 -3.87 -1.64 2.85; F11 -4.14 -0.30 2.88; F12 -3.10 -1.90 3.94; F13 -5.04 -2.30 3.02; C14 -0.08 -1.92 2.54; F15 1.29 -2.06 2.51; F16 -0.59 -3.14 2.80; F17 -0.35 -1.13 3.61; Rh(s) -0.52 0.81 -0.69; Rh(s) 1.84 -0.13 0.02; Rh(s) 0.03 -1.95 -0.62; Rh(s) -2.40 -1.03 -1.14; Rh(s) -4.65 -1.54 0.06; Rh(s) -4.14 -4.11 0.05; Rh(s) -1.90 -3.64 -1.47; Rh(s) -1.32 -6.38 -1.45; Rh(s) 0.48 -4.59 -0.51; Rh(s) -3.44 -6.78 0.13"}}, "notes": ["Whatever has over nine atoms other than H is in a wider cell than the rest. Each energy is taken against its own cell's clean slab.", "Past the top further bonds part, to give hfac* + SiH* + H*, so the path doesn't end at the equation's products, and any backward rate follows only from detailed balance."], "run_times": ["a search for a fragment's poses with the learned potential PET-MAD (137 atoms): 2,042 s on 16 vCPUs (Intel Xeon).", "a search for a step's saddles with the learned potential PET-MAD (137 atoms): 2,711 s on 16 vCPUs (Intel Xeon).", "rev-vdW-DF2 search for a saddle and its ends in our DFT code, with the learned potential PET-MAD choosing the steps (137 atoms): 2,700 s on 16 vCPUs (Intel Xeon).", "rev-vdW-DF2 relaxation of a slab in our DFT code (120 atoms): 124 s on 16 vCPUs (AMD EPYC).", "rev-vdW-DF2 single point on a slab in our DFT code, with a search for lower electronic states, 3 runs (120 to 137 atoms): 351 to 1,218 s each on 16 vCPUs (Intel Xeon).", "r²SCAN+rVV10 single point on a slab in our DFT code, with a search for lower electronic states, 2 runs (120 to 137 atoms): 295 to 1,106 s each on 16 vCPUs (AMD EPYC, Intel Xeon).", "optB88-vdW single point on a slab in our DFT code, with a search for lower electronic states, 2 runs (120 to 137 atoms): 85 to 145 s each on 16 vCPUs (AMD EPYC, Intel Xeon).", "RPBE single point on a slab in our DFT code, with a search for lower electronic states, 2 runs (120 to 137 atoms): 111 to 174 s each on 16 vCPUs (Intel Xeon).", "searches for saddles and their ends with a learned potential, and not DFT (137 atoms): 29 s on one shared H100.", "rev-vdW-DF2 force constants of an adsorbate by finite differences in our DFT code, 3 runs (137 atoms): 1,629 to 2,823 s each on 16 vCPUs (AMD EPYC, Intel Xeon)."]}